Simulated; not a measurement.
{"formula": "CdS", "space_group": "R3m", "property": "Seebeck coefficient against doping and temperature", "of": {"carriers": "electrons"}, "method": {"name": "Boltzmann equation at a constant relaxation time, on r²SCAN's bands with spin–orbit coupling and without rVV10", "program": "The DFT code and BoltzTraP2 26.3.1", "known_error": "In our only tests with gaps over 1 eV in r²SCAN, on three oxides and TiCoSb, whose gaps reach 2.2 eV, it fell short of all 14 measured coefficients, typically by a third. Our checks add no k-points between the lines that a note describes, so a value can occasionally be off by several times what they show, above all where many bands cross near an edge, as in a supercell."}, "notes": ["Each mass is that of one parabolic band with as many electrons and the same conductivity or Seebeck coefficient.", "The values without an axis are for grains of all orientations side by side.", "While one sign of carrier conducts, the coefficient depends on how the relaxation time changes with energy, and not on its length. The second set of values has scattering in proportion to the density of states, which in doped crystals missed measurements by more, nearly always falling short, and sometimes had the wrong sign.", "The highest power factor is sought among the dopings of 10¹⁷ to 10²¹ per cm³ that give the coefficient the carriers' own sign, and leave the Fermi level within 0.5 eV of the gap.", "Doping only moves the Fermi level in the static crystal's bands, which is crude at 10²¹ per cm³. Phonon drag and polarons are left out, and whether the crystal can be so doped or so heated isn't calculated.", "The remaining notes are on the crystal's structure and ground state.", "The gap in r²SCAN+rVV10 is typically 20 to 30% too narrow, by our tests."], "caution": "Some of these results are doubtful; see the notes after them.", "structure": {"cell": {"a": 4.142, "c": 50.553}, "sites": [["Cd", "3a", 0, 0, 0], ["Cd", "3a", 0, 0, 0.1333], ["Cd", "3a", 0, 0, 0.2666], ["Cd", "3a", 0, 0, 0.4], ["Cd", "3a", 0, 0, 0.5333], ["S", "3a", 0, 0, 0.0502], ["S", "3a", 0, 0, 0.1835], ["S", "3a", 0, 0, 0.3168], ["S", "3a", 0, 0, 0.4502], ["S", "3a", 0, 0, 0.5835]], "relaxed_in": "r²SCAN+rVV10", "starting_structure": "a calculated one from the Alexandria database"}, "values": {"net_doping_per_cm3": [1e+18, 1e+19, 1e+20, 1e+21], "seebeck_coefficient_microvolt_per_K": {"300 K": [-263, -100, -27, null], "600 K": [-354, -170, -53, null], "900 K": [-409, -220, -77, null]}, "seebeck_coefficient_with_scattering_by_density_of_states_microvolt_per_K": {"300 K": [-216, -64, -9, null], "600 K": [-300, -121, -19, null], "900 K": [-351, -164, -32, null]}, "seebeck_coefficient_by_axis_microvolt_per_K": {"a": {"300 K": [-263, -100, -27, null], "600 K": [-353, -170, -54, null], "900 K": [-410, -220, -79, null]}, "c": {"300 K": [-263, -100, -27, null], "600 K": [-354, -170, -51, null], "900 K": [-409, -219, -73, null]}}, "conductivity_over_relaxation_time_1e18_per_ohm_m_s": {"300 K": [0.16, 1.5, 12, null], "600 K": [0.15, 1.5, 11, null], "900 K": [0.14, 1.4, 11, null]}, "conductivity_over_relaxation_time_by_axis_1e18_per_ohm_m_s": {"a": {"300 K": [0.16, 1.5, 11, null], "600 K": [0.15, 1.4, 11, null], "900 K": [0.14, 1.4, 11, null]}, "c": {"300 K": [0.17, 1.6, 12, null], "600 K": [0.16, 1.5, 12, null], "900 K": [0.15, 1.4, 11, null]}}, "undoped_seebeck_coefficient_microvolt_per_K": {"900 K": -685}, "undoped_seebeck_coefficient_with_scattering_by_density_of_states_microvolt_per_K": {"900 K": -898}, "undoped_seebeck_coefficient_by_axis_microvolt_per_K": {"a": {"900 K": -657}, "c": {"900 K": -739}}, "undoped_conductivity_over_relaxation_time_1e18_per_ohm_m_s": {"900 K": 0.00026}, "undoped_conductivity_over_relaxation_time_by_axis_1e18_per_ohm_m_s": {"a": {"900 K": 0.00026}, "c": {"900 K": 0.00026}}, "undoped_carriers_of_each_sign_per_cm3": {"900 K": 1600000000000000.0}, "fermi_level_above_the_conduction_band_bottom_eV": {"300 K": [-0.01, 0.09, 0.39, null], "600 K": [-0.08, 0.07, 0.38, null], "900 K": [-0.17, 0.03, 0.37, null]}, "conductivity_mass_in_electron_masses": {"300 K": [0.17, 0.18, 0.24, null], "600 K": [0.18, 0.19, 0.25, null], "900 K": [0.2, 0.2, 0.25, null]}, "seebeck_mass_in_electron_masses": {"300 K": [0.16, 0.17, 0.19, null], "600 K": [0.17, 0.17, 0.19, null], "900 K": [0.17, 0.18, 0.19, null]}, "highest_power_factor_over_relaxation_time_1e10_W_per_m_K2_s": {"300 K": 1.6, "600 K": 4.4, "900 K": 7.8}, "doping_at_that_power_factor_per_cm3": {"300 K": 6e+18, "600 K": 2e+19, "900 K": 3e+19}, "seebeck_coefficient_at_that_power_factor_microvolt_per_K": {"300 K": -132, "600 K": -137, "900 K": -138}, "gap_of_these_bands_eV": 1.63}, "ground_state": {"method": "r²SCAN+rVV10", "program": "dft", "energy_above_hull_meV_per_atom": 0, "magnetic_order": "none"}, "notes_on_the_results": {"notes": ["The bands have a gap of 1.63 eV, against a gap of 1.65 eV without spin–orbit coupling.", "The sums count the calculated bands' states within 1.2 eV of the band edges, with BoltzTraP2's limit on the Fermi function's argument (fd._FD_XMAX) set to 60. For the second set, our script finds the mean squared velocity at each energy in bins of 0.005 meV, on up to eight randomly shifted k-meshes.", "BoltzTraP2 interpolated the bands from 458 k-points that symmetry leaves distinct, and misses further points near the edges by about 1 meV. The crystal's lattice planes lie up to 16.9 Å apart, so each k-point near a band edge was put on a line of 16 across the zone, at right angles to those planes. As a check, the sums were repeated with lines of half as many, and with a Fourier series that is smoother from one line to the next, each time with other random shifts. That changes the given tables of Seebeck coefficients and conductivities by 2% or less, with a coefficient's size taken as at least 86 μV/K and at most 500.", "The undoped values hang on the gap, and the coefficient above all on the assumption that electrons and holes have the same relaxation time. At 900 K they hold only for a perfect crystal, since a real one's defects can outnumber so few carriers. At 300 and 600 K so few carriers cross the gap that they aren't given.", "A null Seebeck coefficient at one doping is where the Fermi level would lie over 0.5 eV beyond the gap, which wasn't calculated."]}, "run_times": {"this_property": ["r²SCAN single point, 2 runs (10 atoms): 10 s (49 k-points) and 20 s (196 k-points) on 4 vCPUs (AMD EPYC).", "r²SCAN single point with band energies, 2 runs (10 atoms, 49 k-points): 9 s (bands at 3 k-points) and 16 s (bands at 28 k-points) on 4 vCPUs (AMD EPYC).", "r²SCAN+SOC single point with band energies, 3 runs (10 atoms, 49 k-points): from 12 s (bands at 21 k-points) to 17 s (bands at 24 k-points) on 16 vCPUs, summing to 45 s.", "r²SCAN+SOC single point with band energies, 2 runs (10 atoms, 49 k-points, bands at 198 k-points): 68 s to 1.8 min each on 16 vCPUs (Intel Xeon).", "BoltzTraP2, band interpolation and Boltzmann transport, 3 runs (10 atoms, 28 bands): from 50 s (238 irreducible k-points) to 70 s (458 irreducible k-points) on 4 vCPUs (AMD EPYC), summing to 3.1 min.", "Together these used 75 vCPU-minutes."]}}